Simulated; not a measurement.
{"formula": "Mg5Au6", "space_group": "Immm", "property": "Bader charges", "method": {"name": "r²SCAN, with Bader's analysis of the density", "program": "our DFT code", "known_error": "In our tests on over 100 crystals, our DFT code's and VASP's mean charges of an element differed by 0.01 e in the median, and by about 0.3 e at most, in perchlorates, where our DFT code's match a calculation with all the electrons."}, "notes": ["Sites are numbered by element in the order of the structure's list, and are given only where an element's atoms differ by 0.05 e or more.", "A Bader charge is not an oxidation state: in a salt it's usually smaller, and in an alloy it also counts how the atoms share the space.", "Our own script averages the atoms' charges, and gives any maximum of the density on a bond between two like atoms of a non-metal or metalloid to those atoms.", "Electrons between the atoms, as in an electride, count as an atom's unless the density has a maximum there.", "The values leave out spin–orbit coupling."], "values": {"mean_charges_e": {"Mg": 1.62, "Au": -1.35}, "charges_of_unlike_sites_e": {"Au1": -1.11, "Au2": -1.46}, "mean_basin_volumes_Å3": {"Mg": 5.7, "Au": 28.5}}, "structure": {"cell": {"a": 4.578, "b": 6.404, "c": 13.578}, "sites": [["Mg", "2a", 0, 0, 0], ["Mg", "4i", 0, 0, 0.3192], ["Mg", "4j", 0.5, 0, 0.1634], ["Au", "4h", 0, 0.2293, 0.5], ["Au", "8l", 0, 0.2717, 0.1524]], "relaxed_in": "r²SCAN", "starting_structure": "a calculated one from the Alexandria database"}, "ground_state": {"method": "r²SCAN", "program": "our DFT code", "energy_above_hull_meV_per_atom": 58, "magnetic_order": "none"}, "notes_on_the_results": {"notes": ["The remaining notes are on the crystal's structure and ground state.", "The crystal's relaxation began in space group C2/m with 11 atoms in the primitive cell, and ended within 0.03 Å of the higher symmetry of space group Immm."]}, "run_times": {"this_property": ["Our DFT code, r²SCAN single point with Bader charges (11 atoms, 480 k-points): 63 s on 4 vCPUs (Intel Xeon)."]}}